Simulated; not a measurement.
{"formula": "PbLaAgTe3", "space_group": "P2_1/m", "property": "relaxed structure and formation energy", "method": {"name": "r²SCAN+rVV10", "program": "dft"}, "notes": ["A learned potential took the relaxation's first steps, and DFT finished it. No distortion of lower symmetry was looked for, except any that an order of spins or orbitals brings, so the crystal may be unstable against one.", "The values with spin–orbit coupling rest on a further run, with no atom moved. All the others leave it out. In our tests on four compounds of Pb, formation energies lay 0.12 eV per atom below measured enthalpies on average without the coupling, and 0.03 below with it.", "The hull is built from a list of measured and predicted phases of these elements, in the same method. Most of those were relaxed by a learned potential and then loosely by DFT, which in a few left the potential's cell as it was.", "In our tests the cohesive energies of 22 transition metals missed by 0.4 eV per atom on average, and a compound carries its elements' errors in proportion.", "Without spin–orbit coupling, which lowers free atoms of Tl, Pb, Bi and Po, the cohesive energy is too high.", "A label such as Te1 counts that element's sites, in the structure's order.", "Our list of phases has no other structure of this formula, so none was compared.", "r²SCAN+rVV10 puts Cu's and Ag's filled d levels too high, so such a compound's gap is typically 0.6 to 1.1 eV too narrow, and can close.", "With spin–orbit coupling a gap in r²SCAN+rVV10 is usually too narrow, so it needn't be nearer the real one than the gap without."], "structure": {"cell": {"a": 9.228, "b": 4.383, "c": 9.811, "beta": 102.24}, "sites": [["Ag", "2e", 0.0776, 0.25, 0.0776], ["Pb", "2e", 0.6622, 0.25, 0.6602], ["La", "2e", 0.1746, 0.25, 0.738], ["Te", "2e", 0.0887, 0.25, 0.3734], ["Te", "2e", 0.5895, 0.25, 0.3333], ["Te", "2e", 0.7563, 0.25, 0.0044]], "relaxed_in": "r²SCAN+rVV10", "before_relaxation": {"source": "a calculated one from the Alexandria database", "space_group": "P2_1/m", "cell": {"a": 9.314, "b": 4.407, "c": 9.904, "beta": 100.54}, "sites": [["Ag", "2e", 0.0783, 0.25, 0.0798], ["Pb", "2e", 0.6589, 0.25, 0.6643], ["La", "2e", 0.1673, 0.25, 0.7365], ["Te", "2e", 0.0902, 0.25, 0.3741], ["Te", "2e", 0.5991, 0.25, 0.3409], ["Te", "2e", 0.7594, 0.25, 0.0098]]}}, "values": {"formation_energy_eV_per_atom": -0.949, "energy_above_hull_meV_per_atom": 35, "cohesive_energy_eV_per_atom": 3.95, "band_gap_eV": 1.45, "gap_is_direct": false, "least_direct_gap_eV": 1.57, "density_g_per_cm3": 7.17, "volume_Å3_per_atom": 32.32, "magnetic_order": "none", "formation_energy_with_spin_orbit_eV_per_atom": -0.912, "band_gap_with_spin_orbit_eV": 1.28, "least_direct_gap_with_spin_orbit_eV": 1.28, "dimensions_of_bonding": 3, "is_polar": false, "nearest_neighbours_Å": {"Ag–Ag": 2.87, "Ag–Te": 2.88, "Pb–Te": 3.13, "La–Te": 3.27}, "neighbours": {"Ag": "2 Ag at 2.87 Å, 4 Te (1 at 2.88, 2 at 2.89 and 1 at 2.90 Å) and 1 La at 3.63 Å [AgTe₄ tetrahedron, angles 94 to 120°]", "Pb": "6 Te at 3.13 to 3.30 Å [PbTe₆ octahedron, angles 84 to 94°]", "La": "7 Te at 3.27 to 3.50 Å and 1 Ag at 3.63 Å", "Te1": "1 Ag at 2.88 Å, 2 Pb at 3.24 Å and 3 La (2 at 3.28 and 1 at 3.50 Å)", "Te2": "3 Pb (1 at 3.13 and 2 at 3.20 Å) and 2 La at 3.27 Å", "Te3": "3 Ag (2 at 2.89 and 1 at 2.90 Å), 1 Pb at 3.30 Å and 2 La at 3.30 Å"}, "shortest_distances_of_other_pairs_Å": {"Ag–Pb": 3.82}, "lowest_mixture_of_other_formulas": [{"formula": "LaTe2", "space_group": "P4bm", "share_of_atoms": 0.5, "formation_energy_eV_per_atom": -1.642, "structure_is_from": "the Materials Project"}, {"formula": "PbTe", "space_group": "Fm-3m", "share_of_atoms": 0.333, "formation_energy_eV_per_atom": -0.489, "structure_is_from": "the Materials Project"}, {"formula": "Ag", "share_of_atoms": 0.167}], "energy_above_that_mixture_meV_per_atom": 35}, "notes_on_the_results": {"notes": ["Through its 4 Te, Ag shares edges with 2 Ag, 2 Pb and 3 La, and corners with 2 Ag (Ag–Te–Ag 99°), 1 Pb and 3 La. Through its 6 Te, Pb shares edges with 2 Ag, 4 Pb and 4 La, and corners with 1 Ag and 6 La. Through its 7 Te, La shares faces with 2 La, edges with 3 Ag, 4 Pb and 2 La, and corners with 3 Ag and 6 Pb.", "The formation energy is relative to fcc Ag, fcc Pb, double hcp La and trigonal Te.", "No moments survive from a start with parallel spins.", "The band gap is indirect, from a point near k = (0.5, 0, −0.39) to a point near k = (0.07, 0, −0.07). The least direct gap lies at a point near k = (0.48, 0, −0.42). Here k is in the reciprocal axes of the conventional cell."], "on_the_method": {"known_error": "On compounds with a large volume per atom in our tests, it missed measured formation enthalpies by 0.06 eV per atom and volumes by 1.7% on average. Its competing phases and elements may have used any of our builds. Put on one zero, their energies agreed within 0.13 meV per atom in nine of ten, but about one magnetic run in fifty ended in another state."}}, "run_times": {"relaxation_and_ground_state": ["The learned potential PET-MAD, first guess at the structure, which DFT may not use (12 atoms): 16 s on 4 vCPUs (AMD EPYC).", "r²SCAN+rVV10 single point, 2 runs (12 atoms): 9 s (18 k-points) and 36 s (30 k-points, spin-polarised) on 4 vCPUs (Intel Xeon).", "r²SCAN+rVV10 single point (12 atoms, 100 k-points): 13 s on 16 vCPUs (Intel Xeon).", "r²SCAN+rVV10 relaxation (12 atoms, 30 k-points, 7 steps): 16 s on 16 vCPUs (Intel Xeon).", "r²SCAN+rVV10 single point with band energies, 4 runs (12 atoms, 24 k-points): from 6 s (bands at 32 k-points) to 17 s (bands at 85 k-points) on 16 vCPUs, summing to 54 s.", "r²SCAN+rVV10+SOC single point with band energies, 2 runs (12 atoms, 18 k-points): 20 s (bands at 15 k-points) and 31 s (with a search for the band edges over many further k-points) on 16 vCPUs (Intel Xeon).", "Together these used 40 vCPU-minutes."]}}